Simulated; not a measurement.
{"property": "XPS core-level shifts at a defect", "host": "monoclinic HfO₂", "formula": "HfO2", "space_group": "P2_1/c", "defect": "F on a site of O next to Zr on a site of Hf", "symbol": "F_O–Zr_Hf(+1)", "charge": 1, "series": ["Core-level shifts of F in monoclinic HfO₂", "Core-level shifts of Zr in monoclinic HfO₂", "Core-level shifts of the host's atoms around a guest on a site of O next to Zr on a site of Hf in monoclinic HfO₂"], "method": "Every value is calculated by DFT, and not measured, in the plane-wave PAW program VASP 6.6.1. The cell has 144 sites, on a lattice from r²SCAN in our DFT code, with one mean-value k-point, a cutoff of 410 eV and the PAW files F, Hf_sv_GW, O and Zr_sv. The start is the lowest state of this charge in an earlier search of many sites, shapes and spins, in r²SCAN and HSE06. Its relaxation is in the meta-GGA r²SCAN, as a closed shell. That state's bonds, charges and core levels are used to choose at most three atoms, within 5.5 Å of the defect. On that structure, r²SCAN, the screened hybrid HSE06 and the GGA PBEsol give each one's binding energy as the difference of two total energies (ΔSCF), without and with a whole core hole. Its electron leaves the cell, the valence electrons relax, and the atoms and the other core electrons are held. The hole has no spin, and there is no spin–orbit coupling. Such an energy holds a constant of the PAW file, so only its shift is given, from a reference in the same supercell. Our own code aligns each cell with the perfect one by its far atoms' core levels, and takes out the potential of a charged defect's images, as Kumagai and Oba's point charges (Phys. Rev. B 89, 195205) in the crystal's calculated static permittivity. Bader charges are from critic2, with the smooth valence density summed in the whole density's basins, so they can differ from all-electron ones. The warm-ups start from neutral atoms' density, which in a charged cell draws a harmless warning from VASP's mixer (BRMIX).", "definitions": "A positive shift is to a higher binding energy. It's that between two peaks of one sample, with one Fermi level, in the limit of few defects. A defect that moves the Fermi level also moves all the peaks together, which isn't counted. A charged defect's own potential is counted, with no screening by free carriers or by a nearby defect of the other sign. The initial-state part is from the Kohn–Sham core level in the ground state, and the screening part is the rest, which is negative where the electrons screen the hole better than at the reference. The final state is the one that an SCF with a closed shell reached, and there are no satellites, widths or intensities. Few atoms lie beside a dilute defect, so a shift doesn't show that its peak could be seen. A small v is a vacancy.", "lab_check": "This method missed its lab check, whose mark was a mean miss of 25%. On 36 shifts of a host's atom with one or two known bonds changed, r²SCAN's mean miss was 0.63 eV, or 56% of the measured shifts' mean size (59% in HSE06 and 52% in PBEsol). Of the 34 that were measured at 0.3 eV or more, it gave 33 the right sign and 1 almost no shift, but it gave the smaller shift of Si–H in silicon the wrong sign. All are lines of O, C, Si, Ge or As, so no metal's line was checked, and none was measured at a lone defect in a bulk crystal. They are of the same bond at a surface, at an interface or in a film, where its strain, screening and charge differ. Our shift was too large in 13 of the 14 where our defect was charged (mostly O–H), and too small in 15 of the 22 where it was neutral. On 6 shifts between two forms of a guest, mostly in heavily doped or implanted samples, r²SCAN's mean miss was 2.55 eV (89%), with every sign right. Most of that miss is from two shifts in SiO₂ between forms of opposite charge, which it made about 2.5 times too large.", "known_error": "In our tests in r²SCAN, a cell about twice as large moved 35 shifts at 16 charged defects by a mean 0.02 eV (1.5% of their mean size) and at most 0.08, and 12 shifts at 6 neutral ones by a mean 0.04 eV (6%) and at most 0.15, at a deep defect in silicon. A cutoff of 600 eV with harder PAW files for the light elements moved 20 shifts by a mean 0.01 eV (0.7%). Like atoms' core levels in the perfect cells differ by up to 0.04 eV, and mostly by under 0.01, so a shift of under 0.1 eV means little. Searching 61 defects again, with three times the random moves, found a lower state at 7 of their 183 stable charges (4%).", "notes": ["In our tests on a few gas molecules, this PAW file for Hf, with its frozen core, made Hf 4f shifts from the HfO₂ molecule's line about 0.3 eV (19%) larger than all-electron ΔSCF's in PySCF."], "lines": [{"line": "F 1s", "atom": "F1", "which": "the defect's own F", "neighbours_in_r²SCAN": "2 Hf at 2.15 to 2.18 Å, 1 Zr at 2.30 Å and 6 O at 2.50 to 2.78 Å", "Bader_charge_in_r²SCAN_e": -0.79, "against": "the line of F_O(+1) in the same crystal", "shift_eV": {"r²SCAN": -0.04, "HSE06": -0.03, "PBEsol": -0.04}, "agreement_between_methods": "The three methods agree that it's within 0.1 eV of zero. They span 0.01 eV.", "parts_in_r²SCAN_eV": {"initial_state": -0.03, "screening": -0.01}, "alignment_and_images_included_in_r²SCAN_eV": 0.01, "reference_sites_in_r²SCAN": [{"neighbours": "3 Hf at 2.15 to 2.28 Å and 6 O at 2.48 to 2.77 Å", "Bader_charge_e": -0.79}]}, {"line": "Zr 3d", "atom": "Zr2", "which": "the defect's own Zr", "neighbours_in_r²SCAN": "6 O at 2.04 to 2.22 Å and 1 F at 2.30 Å", "Bader_charge_in_r²SCAN_e": 2.67, "against": "the line of Zr_Hf(0) in the same crystal", "shift_eV": {"r²SCAN": 0.44, "HSE06": 0.45, "PBEsol": 0.41}, "agreement_between_methods": "The three methods agree on the sign. They span 0.04 eV, or 9% of their mean size.", "parts_in_r²SCAN_eV": {"initial_state": 0.41, "screening": 0.03}, "alignment_and_images_included_in_r²SCAN_eV": 0.18, "reference_sites_in_r²SCAN": [{"neighbours": "7 O at 2.05 to 2.26 Å", "Bader_charge_e": 2.66}]}, {"line": "Hf 4f", "atom": "Hf8", "which": "the Hf whose bonds the defect changes most, or one of several such, which is on or near a site of its own, 2.2 Å from the nearest part of the defect", "neighbours_in_r²SCAN": "6 O at 2.04 to 2.22 Å and 1 F at 2.18 Å", "Bader_charge_in_r²SCAN_e": 2.67, "against": "the line of Hf in the perfect crystal", "shift_eV": {"r²SCAN": 0.53, "HSE06": 0.56, "PBEsol": 0.51}, "agreement_between_methods": "The three methods agree on the sign. They span 0.05 eV, or 9% of their mean size.", "parts_in_r²SCAN_eV": {"initial_state": 0.51, "screening": 0.02}, "alignment_and_images_included_in_r²SCAN_eV": 0.19, "reference_sites_in_r²SCAN": [{"neighbours": "7 O at 2.04 to 2.25 Å", "Bader_charge_e": 2.65}]}], "structure_in_r²SCAN": {"shape": "One F lies on a 3-fold site of O, with 2 Hf at 2.15 to 2.18 Å, 1 Zr at 2.30 Å and 6 O at 2.50 to 2.78 Å. One Zr lies on a 7-fold site of Hf, with 6 O at 2.04 to 2.22 Å and 1 F at 2.30 Å. Those two atoms are 2.30 Å apart. The site of O that holds F is of kind 2 of 2, which has 3 Hf at 2.04 to 2.14 Å in the perfect crystal.", "largest_force_eV_per_Å": 0.02, "triplet_above_the_closed_shell_at_this_structure_and_k_point_eV": 4.69, "nearest_and_most_shifted_atoms": {"columns": "atom, x, y and z (Å from the defect's middle), Bader charge (e), and initial-state shift (eV; F 1s, Hf 4f, O 1s and Zr 3d) from its own site in the perfect crystal, or for one of the defect's own atoms from its reference", "rows": ["F1 0.411 -0.361 1.012 -0.79 -0.03", "Zr2 -0.410 0.361 -1.012 +2.67 +0.41", "O3 0.776 -1.189 -1.617 -1.30 +0.27", "O4 1.334 1.386 -0.608 -1.30 +0.31", "O5 -1.048 1.798 -2.368 -1.34 +0.37", "Hf6 2.198 0.806 1.258 +2.65 +0.41", "O7 -1.857 -0.820 0.077 -1.36 +0.39", "Hf8 -0.899 -1.946 1.731 +2.67 +0.51", "O9 -1.537 -0.723 -2.582 -1.35 +0.26", "O10 -1.453 1.852 0.268 -1.35 +0.24", "O11 -0.072 -1.170 3.532 -1.30 +0.22", "O12 0.888 -2.901 1.931 -1.29 +0.25", "O13 0.893 2.196 1.965 -1.29 +0.26", "O14 2.720 -0.706 2.644 -1.35 +0.25", "O15 3.142 -0.787 0.042 -1.35 +0.21", "O16 -2.406 -0.738 2.661 -1.35 +0.21", "O17 3.236 1.801 2.867 -1.35 +0.31", "O18 3.669 1.882 0.267 -1.34 +0.36", "O19 -1.900 -3.389 2.882 -1.34 +0.42"]}, "references": {"F_O(+1)": "One F lies on a 3-fold site of O, with 3 Hf at 2.15 to 2.28 Å and 6 O at 2.48 to 2.77 Å. The site of O that holds F is of kind 2 of 2, which has 3 Hf at 2.04 to 2.14 Å in the perfect crystal.", "Zr_Hf(0)": "One Zr lies on a 7-fold site of Hf, with 7 O at 2.05 to 2.26 Å."}, "primitive_cell_Å": ["5.1136 0.0000 -0.0068", "0.0000 5.1816 0.0000", "-0.8647 0.0000 5.2237"], "supercell_matrix": [[-1, 2, -1], [1, 2, 1], [2, -1, -1]], "nearest_image_Å": 12.4}, "run_times": ["r²SCAN relaxation in VASP, with core levels and a triplet's single point, 2 runs (144 atoms): 491 to 501 s each on 16 vCPUs (Intel Xeon).", "r²SCAN relaxation of the perfect cell in VASP, with core levels and Bader charges (144 atoms): 341 s on 16 vCPUs (AMD EPYC).", "r²SCAN relaxation in VASP, with core levels, a triplet's single point and Bader charges (144 atoms): 707 s on 16 vCPUs (AMD EPYC).", "r²SCAN single point in VASP, and its Bader charges in critic2, 4 runs (144 atoms): 203 to 326 s each on 16 vCPUs (AMD EPYC, Intel Xeon).", "r²SCAN single points without a core hole and with each, in VASP, from a semilocal warm-up, 5 runs (144 atoms): 433 to 1,484 s each on 16 vCPUs (AMD EPYC, Intel Xeon).", "HSE06 single point without a core hole, in VASP, from a semilocal warm-up, 4 runs (144 atoms): 1,096 to 2,156 s each on 16 vCPUs (AMD EPYC, Intel Xeon).", "HSE06 single point with a core hole, in VASP, from a semilocal warm-up, 8 runs (144 atoms): 1,223 to 1,829 s each on 16 vCPUs (AMD EPYC, Intel Xeon).", "PBEsol single points without a core hole and with each, in VASP, from a semilocal warm-up, 5 runs (144 atoms): 345 to 720 s each on 16 vCPUs (AMD EPYC).", "PBEsol single point without a core hole, in VASP, from a semilocal warm-up (144 atoms): 222 s on 16 vCPUs (AMD EPYC)."]}